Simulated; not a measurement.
{"title": "Selective deposition: HfCp₂Me₂ [bis(cyclopentadienyl)dimethylhafnium] on a layer of the inhibitor hexyne [3-hexyne] on bare Cu(111)", "layer": {"each_molecule_binds_by": "hexyne → C₆H₉* + ½ H₂", "molecules_in_the_full_cell": 4, "molecules_per_nm2": 2.7, "note": "The layer is taken as given here, whether or not it would form and last at a process's temperature."}, "notation": "A star marks what is bound to the surface, and an inhibitor's group is written as its formula in square brackets.", "series": [{"series": "Selective deposition: HfCp₂Me₂ [bis(cyclopentadienyl)dimethylhafnium] on a layer of hexyne [3-hexyne] on each surface", "what_changes": "the surface"}, {"series": "Selective deposition: each precursor on a layer of hexyne [3-hexyne] on bare Cu(111)", "what_changes": "the precursor"}, {"series": "Selective deposition: HfCp₂Me₂ [bis(cyclopentadienyl)dimethylhafnium] on a layer of each inhibitor on bare Cu(111)", "what_changes": "the inhibitor"}], "method": {"slab": "The slab was cut from the bulk crystal, with 4 atomic layers. The lowest 2 are held at the bulk's places. Its pattern was then repeated in a wider cell. Learned potentials proposed the layer's packing. For this record DFT relaxed all but the 54 held atoms of the slab's 168 (Cu₁₀₈C₂₄H₃₆), in a periodic cell of 13.08 by 13.08 Å at 120° (1.48 nm²) that is 30 Å high. Those atoms and that height are the full layer's.", "dft": "Plane-wave PAW DFT, with a cutoff of 510 eV (around which the plane waves fade out), a 2×2 mesh of k-points shifted from Γ by 0.5 and 0.5 of a step, Gaussian smearing of 0.2 eV and a dipole correction. Each gas is one molecule in a box, at the same cutoff. Structures were converged on r²SCAN+rVV10's own forces, to 0.05 eV/Å, or at worst 0.1, unless a doubt says otherwise, by our optimiser, in which a learned potential only chooses the next point. Each energy is then a single point with a search for lower electronic states, magnetic ones included. The values in optB88-vdW and rev-vdW-DF2 are such single points on r²SCAN+rVV10's structures, and not those methods' own minima or saddles.", "search": "The structures were proposed by the potential PET-MAD (PET-MAD-S 1.6, learned from r²SCAN without spin), with D3(BJ) added. For binding, the whole precursor was dropped on the layer from up to 30 starts, and the lowest were briefly annealed with the layer. A reaction's own start counts as bound too, unless the potential's way in to it has a hump that would hinder it. A lower start behind such a hump is noted, or listed as a reaction if it binds by over 1.8 eV. Each search's energies count from the lowest, in DFT, of a few forms of the layer alone, among them any lower one that it had itself made. These reactions were searched, unless a note says otherwise: up to three sorts with the face itself, at the roomiest places that the layer leaves, and the likeliest of a few sorts of attack on the inhibitor. For each, the precursor was lowered into the layer from up to 30 starts, held with its bonds half made, and annealed. The lowest structures were climbed to saddles, or scanned along those bonds. Where the top was low, the precursor was also drawn back out by stages, to look for a higher point on its way in. DFT then converged the best path's top and its products, but didn't follow the path between them. A saddle has a negative curvature in DFT along the reacting bonds, and may have soft unstable motions besides. Where none was reached, the top is a structure that springs held, without the springs' energy, which can lie above or below the true saddle. Where the way in has a top too, the values are for the one whose free energy at 500 K is estimated to be higher, and each rate takes whichever is higher by its own method and temperature. A second learned potential also annealed some of the best structures, and its structure is used where DFT found that clearly lower. A lower pose or path, or another reaction altogether, may exist.", "states": "All of these are r²SCAN+rVV10's, unless a key names another method. An atom's number is its place in the cell, and a bonded neighbour is any atom within about 1.3 times the sum of the covalent radii, which at a saddle can be a mere contact. Energies count from the surface before the step, with any arriving gas far away. Atoms' moments are Hirshfeld's. The dipole is the whole cell's, and is positive where its positive end is on top. The room above a site is the mean distance to the inhibitors' nearest heavy atom from points 1.5, 3 and 4.5 Å above it, each counted up to 6 Å. Positions are those of the precursor and the atoms that hold it, with the vacuum along +z.", "rates": "Rates are by transition-state theory, from each named method's energies on r²SCAN+rVV10's structures, with a value for each temperature. The spread is the range of the methods' logarithms. rev-vdW-DF2 and optB88-vdW are close kin, so their agreement shows little. Gases are ideal, with their translation, rigid rotation, symmetry number and spin. Estimated vibrations come from a rule of ours, which turns a gas's rigid motions into soft vibrations and is fitted to calculated ones, so their prefactors are only typical ones. On 919 calculated states, most of them outside that fit, it misses the free energy's thermal part by 12% on average (about 13-fold in a rate at 280 °C), and by far more with bulky ligands, so it's shifted to match a like calculated state where there is one. For a bulky precursor that is bonded or reacting on an insulator's layer, that shift instead comes from fits of ours to how tightly its structure is held, made on about 4,000 calculated states. With each face left out in turn, they miss those states' thermal part by 5% on average (about threefold in a rate at 250 °C). They're less sure in the most crowded states, and at a top that is no saddle. On a conductor's layer the same fits are used, and are less sure, since they were made on insulators. They're corrected there by half of their mean miss on the clean face, for that precursor or else for others. Every site is taken to cover 0.2 nm², to match the calculated one, to ignore its neighbours and to trap each molecule that strikes it while it's empty. Desorption follows from that by detailed balance. “At once” marks a constant over kT/h, about 10¹³ s⁻¹, where this theory fails and no spread is given. A reaction's rate is how fast an unreacted site is converted for good, if that were its only reaction. A product can fall back until its by-product leaves, or until a further step uses it up, which is assumed to take a second. Only the time that a site spends unreacted is counted, so a rate can exceed that step's. The rate includes the wait for a molecule, so it can't exceed the collisions, and methods that all reach that limit may still differ on the barrier. Tunnelling, other conformers and a weakly bound molecule's free gliding are left out, so the spread isn't the whole error. These are single steps on an ideal face, and not rates of growth."}, "known_errors": ["This method's transition states missed our check against measurements: r²SCAN+rVV10 put 18 of 19, mostly of small molecules on silicon and metals, lower against the gas than experiments do, and was off by 0.38 eV on average (76% of their mean size, or 3.7 decades in a rate at 250 °C), and rev-vdW-DF2 by 0.30 eV (59%). A second check judged r²SCAN+rVV10's mean errors by pass marks that we fixed beforehand. Its measurements are mostly of small molecules, and its desorptions mostly of weakly bound ones, near 200 K. The 55 free-energy barriers to desorption from metals were 22% off, mostly too high, which passes, but is no better than guessing one value for all (rev-vdW-DF2 was 30% off, mostly too low, and misses). Without Au and Ag r²SCAN+rVV10's error is 32%, which would miss. The 31 on bare oxides and graphite were 18% off, which passes (rev-vdW-DF2 was 29% off, and misses). The 20 prefactors of desorption were 1.5 decades off, mostly too high, which only just passes, but is no better than guessing one value for all. The 16 free-energy barriers to a first reaction on metals were 26% off, mostly too low, which misses (rev-vdW-DF2 was 26% off, mostly too low, and misses). The 14 free-energy barriers to a layer's decomposition on metals were 51% off, mostly too high, which misses, and is no better than guessing one value for all (rev-vdW-DF2 was 50% off, and misses). The worst was four times too high, in a perfect layer that left its fragments no free site, and 3 more layers gave no value. The 10 chances that a precursor reacts at a collision were 4.2 decades off, too high in 8, which misses, and is no better than guessing one value for all (rev-vdW-DF2 was 4.0 decades off, too high in 8, and misses). About half of those references are our estimates from the dose that saturates a face, whereas the calculation is for its best site. The 12 chances that H₂ or CH₄ reacts at a collision with a metal were 1.6 decades off, too high in 12, which passes (rev-vdW-DF2 was 1.0 decades off, too high in 10, and passes). The 43 full layers' densities were 27% off, which misses. On metals the outcome was right for 42 of 43 molecules that react on heating, and 18 of 27 that leave whole, which misses. Another 5 of its slowest cases hadn't ended. No rate was checked for a precursor of Mo, Ru or Hf, on a native oxide, or for any precursor on a layer.", "The layer is one packing in a small periodic cell, on an ideal slab, and a missing molecule repeats in every cell. A real layer has a range of gaps, and boundaries and dirt, and can spread aside to make room. A co-reactant can also change it, as by hydrolysing a silane's remaining ligands. So these numbers don't say whether a real film grows. No barrier in a layer has been checked against a measurement.", "Forty cases on layers were searched again, from another seed and with twice the effort. In r²SCAN+rVV10, 76 bound states moved by 0.06 eV on average (5% of the binding), and three were lower by 0.2 to 0.9 eV. 126 reactions' tops moved by 0.15 eV (13% of their mean distance from the gas's level): 12 were lower by 0.2 to 1.3 eV, and 14 higher by 0.2 to 1.0. So the fastest rate at 250 °C moved over a hundredfold on 17 of 75 faces. Both searches share their potentials and their rules for sites, and can miss the same path.", "Outside the rates, energies are electronic ones, extrapolated to no smearing, with no zero-point, thermal or entropy terms and no spin–orbit coupling. They hold for this slab and coverage, and the slab's size wasn't varied for this case.", "These are calculated steps on ideal slabs, and no forecast of whether or where a film grows, even where the methods agree. A rule that we built on such steps called 22 of 50 published cases of selective deposition rightly (44%), where always saying “no selectivity” gets 25."], "on_the_full_layer": {"the_layer_alone": {"room_above_the_roomiest_site_Å": 2.8, "work_function_eV": 3.19, "dipole_e_Å": 1.44}, "binding": {"value": {"quantity": "adsorption energy of the whole precursor, which is negative where it binds", "eV": {"r²SCAN+rVV10": -0.58, "optB88-vdW": -0.74, "rev-vdW-DF2": -0.5}, "agreement": "The slab's 3 methods with dispersion agree on the sign, and span 0.24 eV, or 41% of r²SCAN+rVV10's value."}, "held_by": "no bond or hydrogen bond, going by distances", "shortest_distances_Å": {"its Hf to an inhibitor's H": 3.36}, "height_of_its_Hf_above_the_undisturbed_layer's_highest_heavy_atom_Å": 2.9, "bader_charge_of_the_bound_molecule_e": 0.01}, "reactions": [{"sort": "a reaction in which its Hf–C bond parts", "equation": "HfCp₂Me₂ → HfC₁₁H₁₃* + CH₃*"}, {"sort": "scission of its Hf–Me bond", "equation": "HfCp₂Me₂ → Hf(C₅H₅)₂Me* + Me*"}], "not_searched": ["No attack on the inhibitor was searched, since none of the usual sorts suits it and this precursor.", "The clean face's reaction HfCp₂Me₂ → C₁₂H₁₅Hf* + H*, by C–H scission wasn't searched here.", "The clean face's reaction HfCp₂Me₂ → Hf(C₅H₅)Me₂* + C₅H₅* wasn't searched here."], "rates": {"celsius": [150, 250, 350], "gas_pressure_Pa": 10, "log10_collisions_with_a_site_per_second": [4.1, 4.1, 4.1], "the_whole_molecule": {"vibrations": "estimated", "entropy_of_adsorption_J_per_mol_K_at_250_C_and_1_bar": -190, "desorption": {"log10_rate_constant_per_second": {"r²SCAN+rVV10": [12.2, "at once", "at once"], "rev-vdW-DF2": ["at once", "at once", "at once"], "optB88-vdW": [10.3, 11.7, 12.7]}}, "log10_share_of_sites_taken_if_it_did_not_react": {"r²SCAN+rVV10": [-8.0, -9.2, -9.9], "rev-vdW-DF2": [-9.0, -9.9, -10.6], "optB88-vdW": [-6.1, -7.6, -8.6], "spread": [2.9, 2.3, 2.0]}}, "reactions": [{"equation": "HfCp₂Me₂ → HfC₁₁H₁₃* + CH₃*"}, {"equation": "HfCp₂Me₂ → Hf(C₅H₅)₂Me* + Me*"}]}}, "on_the_layer_with_one_molecule_missing": {"the_layer_alone": {"room_above_the_roomiest_site_Å": 3.1, "work_function_eV": 3.39, "dipole_e_Å": 1.29}, "binding": {"value": {"quantity": "adsorption energy of the whole precursor, which is negative where it binds", "eV": {"r²SCAN+rVV10": -0.99, "optB88-vdW": -1.16, "rev-vdW-DF2": -0.86}, "agreement": "The slab's 3 methods with dispersion agree on the sign, and span 0.30 eV, or 30% of r²SCAN+rVV10's value."}, "held_by": "no bond or hydrogen bond, going by distances", "shortest_distances_Å": {"its H to the face's Cu": 2.87}, "height_of_its_Hf_above_the_undisturbed_layer's_highest_heavy_atom_Å": 2.1, "bader_charge_of_the_bound_molecule_e": -0.03}, "reactions": [{"sort": "a reaction in which its Hf–C bond parts", "equation": "HfCp₂Me₂ → HfC₁₁H₁₃* + CH₃*", "outcome": "Its products didn't keep their bonds as DFT relaxed them."}, {"sort": "scission of its Hf–Me bond", "equation": "HfCp₂Me₂ → Hf(C₅H₅)₂Me* + Me*", "outcome": "Its products didn't keep their bonds as DFT relaxed them."}], "not_searched": ["No attack on the inhibitor was searched, since none of the usual sorts suits it and this precursor.", "The clean face's reaction HfCp₂Me₂ → C₁₂H₁₅Hf* + H*, by C–H scission wasn't searched here.", "The clean face's reaction HfCp₂Me₂ → Hf(C₅H₅)Me₂* + C₅H₅* wasn't searched here."], "rates": {"celsius": [150, 250, 350], "gas_pressure_Pa": 10, "log10_collisions_with_a_site_per_second": [4.1, 4.1, 4.1], "the_whole_molecule": {"vibrations": "estimated", "entropy_of_adsorption_J_per_mol_K_at_250_C_and_1_bar": -190, "desorption": {"log10_prefactor_per_second_at_250_C": 17.8, "arrhenius_activation_energy_eV_at_250_C": {"r²SCAN+rVV10": 0.88, "rev-vdW-DF2": 0.75, "optB88-vdW": 1.04}, "log10_rate_constant_per_second": {"r²SCAN+rVV10": [7.3, 9.3, 10.7], "rev-vdW-DF2": [8.9, 10.6, 11.7], "optB88-vdW": [5.3, 7.7, 9.3], "spread": [3.6, 2.9, 2.4]}}, "log10_share_of_sites_taken_if_it_did_not_react": {"r²SCAN+rVV10": [-3.2, -5.2, -6.6], "rev-vdW-DF2": [-4.7, -6.5, -7.7], "optB88-vdW": [-1.2, -3.6, -5.3], "spread": [3.5, 2.9, 2.4]}}}, "notes_on_the_results": {"doubts": ["No reaction with lasting products was found, which doesn't show that there is none."]}}, "run_times": ["annealing of the layer with the learned potential PET-MAD and D3(BJ), 2 runs (153 to 168 atoms): 772 to 886 s each on 16 vCPUs (AMD EPYC).", "search for the precursor's poses on the layer with the learned potential PET-MAD and D3(BJ), 2 runs (182 to 197 atoms): 1,127 to 1,305 s each on 16 vCPUs (AMD EPYC).", "search for the precursor's reaction in the layer with the learned potential PET-MAD and D3(BJ), 4 runs (182 to 197 atoms): 3,518 to 5,229 s each on 16 vCPUs (AMD EPYC, Intel Xeon).", "r²SCAN+rVV10 relaxation of a molecule in the DFT code, with the learned potential PET-MAD choosing the steps (29 atoms): 40 s on 16 vCPUs (AMD EPYC).", "r²SCAN+rVV10 single point of a molecule in the DFT code, with a search for lower electronic states (29 atoms): 32 s on 16 vCPUs (AMD EPYC).", "r²SCAN+rVV10 relaxation, with the learned potential PET-MAD choosing the steps, 17 runs (153 to 197 atoms): 79 to 4,295 s each on 16 vCPUs (AMD EPYC, Intel Xeon).", "anneals by molecular dynamics, and relaxations with a learned potential, and not DFT, 8 runs (182 to 197 atoms): 62 to 229 s each on one shared H100.", "r²SCAN+rVV10 single point, with a search for lower electronic states, 9 runs (153 to 197 atoms): 1,386 to 8,694 s each on 16 vCPUs (AMD EPYC, Intel Xeon).", "r²SCAN+rVV10 search for a saddle in the DFT code, with the learned potential PET-MAD choosing the steps, 6 runs (182 to 197 atoms): 2,240 to 8,077 s each on 16 vCPUs (AMD EPYC, Intel Xeon).", "a run of the DFT code that needed more memory, 3 runs (197 atoms): 785 to 3,409 s each on 16 vCPUs (AMD EPYC, Intel Xeon).", "r²SCAN+rVV10 single point, with a search for lower electronic states, 3 runs (182 to 197 atoms): 438 to 1,605 s each on 32 vCPUs (AMD EPYC, Intel Xeon).", "r²SCAN+rVV10 relaxation, with the learned potential PET-MAD choosing the steps, 2 runs (182 to 197 atoms): 817 to 1,923 s each on 32 vCPUs (AMD EPYC, Intel Xeon).", "rev-vdW-DF2 single point, with a search for lower electronic states, 5 runs (153 to 197 atoms): 843 to 3,153 s each on 16 vCPUs (AMD EPYC, Intel Xeon).", "optB88-vdW single point, with a search for lower electronic states, 5 runs (153 to 197 atoms): 687 to 3,471 s each on 16 vCPUs (AMD EPYC, Intel Xeon).", "rev-vdW-DF2 single point of a molecule in the DFT code, with a search for lower electronic states (29 atoms): 27 s on 16 vCPUs (AMD EPYC).", "optB88-vdW single point of a molecule in the DFT code, with a search for lower electronic states (29 atoms): 31 s on 16 vCPUs (AMD EPYC).", "rev-vdW-DF2 single point, with a search for lower electronic states, 3 runs (197 atoms): 543 to 733 s each on 32 vCPUs (AMD EPYC, Intel Xeon).", "optB88-vdW single point, with a search for lower electronic states, 3 runs (197 atoms): 797 to 1,870 s each on 32 vCPUs (Intel Xeon)."]}